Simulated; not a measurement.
{"formula": "La5Co2Au2", "space_group": "P-1", "property": "magnetic ground state among collinear orders", "method": {"name": "r²SCAN", "program": "dft", "known_error": "On metals of V to Ni other than oxides and halides in our tests, it told rightly whether a magnet has a net moment or is an antiferromagnet in 82 of 96, made strong magnets' net moments 14% too large on average, and gave moments to 13 of 22 that have no magnetic order. Its competing phases and elements may have used any of our builds. Put on one zero, their energies agreed within 0.13 meV per atom in nine of ten, but about one magnetic run in fifty ended in another state."}, "notes": ["The moments are spins alone, and a site's is that within a sphere whose radius is about 0.4 of its atom's shortest bond.", "A label such as La6 counts that element's sites, in the structure's order.", "The values with spin–orbit coupling rest on a further run, with no atom moved and the spins started along c. All the others leave it out.", "r²SCAN puts the magnetic metals Cr, Fe and Co too low in energy beside many of their compounds, so one that has been made can seem unstable, most of all where that element is among its competing phases.", "Plain r²SCAN's moments in the antiferromagnetic metals that we tested were about right where the measured ones are large, but 1 to 2 μB too high where those are about 2 μB or less. Plain r²SCAN also gives moments, small or large, to many metals that have no magnetic order."], "caution": "Some of these results are doubtful; see the notes after them.", "structure": {"cell": {"a": 7.635, "b": 7.696, "c": 8.712, "alpha": 90.15, "beta": 111.36, "gamma": 90.01}, "sites": [["La", "1a", 0, 0, 0], ["La", "1e", 0.5, 0.5, 0], ["La", "2i", 0.0563, 0.3237, 0.7116], ["La", "2i", 0.2291, 0.8226, 0.7598], ["La", "2i", 0.2717, 0.3212, 0.2394], ["La", "2i", 0.4409, 0.8231, 0.288], ["Co", "2i", 0.1042, 0.602, 0.9968], ["Co", "2i", 0.3968, 0.1007, 0.0074], ["Au", "2i", 0.17, 0.0277, 0.436], ["Au", "2i", 0.33, 0.5256, 0.5654]], "relaxed_in": "r²SCAN", "starting_structure": "a calculated one from the Alexandria database"}, "values": {"magnetic_order": "antiferromagnetic", "kind_of_order_is_decided_in_this_method": true, "net_moment_μB_per_formula_unit": 0.0, "site_moments_μB": {"La6": [0.16, -0.16], "La3": [0.06, -0.06], "La4": [0.17, -0.17], "La5": [0.03, -0.03], "Co2": [1.36, -1.36], "Co1": [1.36, -1.36]}, "with_spin_orbit": {"sizes_of_spin_moments_μB": {"La": {"from": 0.0, "to": 0.17}, "Co": 1.35}}, "without_it_on_the_same_k_points": {"sizes_of_spin_moments_μB": {"La": {"from": 0.0, "to": 0.17}, "Co": 1.36}}, "list_of_orders_from_another_structure_or_filling": [{"order": "the ground state's order (spins opposed in none of the Co–Co pairs at 2.22 Å, half at 4.43 Å and half at 8.56 Å)", "energy_meV_per_magnetic_atom": -38}, {"order": "spins opposed in none of the Co–Co pairs at 2.22 Å, all at 4.43 Å and all at 8.56 Å", "energy_meV_per_magnetic_atom": -18.1}, {"order": "spins opposed in none of the Co–Co pairs at 2.22 Å, all at 4.43 Å and none at 8.56 Å", "energy_meV_per_magnetic_atom": -14.3}, {"order": "spins opposed in none of the Co–Co pairs at 2.22 Å, none at 4.43 Å and all at 8.56 Å", "energy_meV_per_magnetic_atom": -6.0}, {"order": "parallel spins", "energy_meV_per_magnetic_atom": 0}, {"order": "spins opposed in all of the Co–Co pairs at 2.22 Å, none at 4.43 Å and none at 8.56 Å (0.6 μB on Co)", "energy_meV_per_magnetic_atom": 119}]}, "ground_state": {"method": "r²SCAN", "program": "dft", "energy_above_hull_meV_per_atom": 93}, "notes_on_the_results": {"notes": ["By their coarse meshes of k-points, the list's energies can be several meV off.", "The runs in the list of orders had another structure, spin state or filling of the orbitals than the ground state, so their energies don't measure the coupling of its spins.", "The crystal's structure is within 0.1 Å of space group P2_1/c.", "The crystal's relaxation began in space group Cmce with 18 atoms in the primitive cell, and didn't keep that symmetry.", "Spins are parallel out to 4.42 Å, and opposed in 2/3 of the Co1–Co2 pairs at 4.45 Å and in all of the Co2–Co2 pairs at 6.21 Å. The spins form alternating (110) layers, 1.1 to 3.1 Å apart.", "This is the lowest state found from 12 collinear starts. The list's distances and energies, per Co, are from rougher runs with fewer k-points, on the structure to which parallel spins first relaxed. With the two compared states relaxed and with the full k-points, this state lies 40 meV per Co below parallel spins. The list leaves out further states, from +120 up.", "Parallel spins gain 43 meV per Co by a distortion that changes the crystal's symmetry, to which an opposed order led, and the comparison allows for that."]}}